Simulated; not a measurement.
{"formula": "Li2TeO4", "space_group": "P4_122", "property": "Raman spectrum", "method": {"name": "harmonic modes at Γ, from force constants, Born charges and Raman tensors by perturbation theory in r²SCAN, with Placzek's formula for a powder's areas at 532 nm and 300 K, off resonance", "program": "The DFT code, with our own scripts for the modes, their symmetries and their areas", "known_error": "In our tests on 40 insulators, half of 110 measured Raman lines were met within 1.4%, and nine in ten within 7%; the line of largest area was the one that is measured strongest in 8 of 10 crystals (whose spectra we took from memory), and no efficiency was set against a measured one."}, "notes": ["Strongest means of largest area. Widths aren't calculated, and a narrow line may stand taller.", "Only a few kinds of bond are examined in naming a mode's motion, so it may also stretch others.", "Stability away from Γ wasn't calculated.", "The values leave out spin–orbit coupling.", "The remaining notes are on the crystal's structure and ground state.", "The gap in r²SCAN is typically 20 to 30% too narrow, by our tests."], "values": {"lines_allowed_by_symmetry": 50, "strongest_line_cm-1": 787, "strongest_line_percent_of_area": 34, "strongest_line_efficiency_1e-9_per_cm_per_sr": 220, "total_efficiency_1e-9_per_cm_per_sr": 640, "lines": [{"frequency_cm-1": 105, "symmetry": "B2", "area_percent_of_strongest": "<1", "kinetic_energy_and_motion": "Te 73%, O 25%"}, {"frequency_cm-1": 117, "symmetry": "B1", "area_percent_of_strongest": 3, "kinetic_energy_and_motion": "Te 74%, O 22%"}, {"frequency_cm-1": 123, "symmetry": "E", "area_percent_of_strongest": 2, "kinetic_energy_and_motion": "Te 75%, O 21%"}, {"frequency_cm-1": 165, "symmetry": "A1", "area_percent_of_strongest": 50, "kinetic_energy_and_motion": "Te 66%, O 26%"}, {"frequency_cm-1": 185, "symmetry": "E", "area_percent_of_strongest": "<1", "kinetic_energy_and_motion": "O 74%"}, {"frequency_cm-1": 204, "symmetry": "E", "area_percent_of_strongest": 11, "kinetic_energy_and_motion": "O 50%, Te 39%"}, {"frequency_cm-1": 204, "symmetry": "B2", "area_percent_of_strongest": "<1", "kinetic_energy_and_motion": "O 69%, Li 24%"}, {"frequency_cm-1": 220, "symmetry": "B1", "area_percent_of_strongest": 5, "kinetic_energy_and_motion": "O 60%, Li 36%"}, {"frequency_cm-1": 241, "symmetry": "E", "area_percent_of_strongest": "<1", "kinetic_energy_and_motion": "Li 80%; stretches Li–O"}, {"frequency_cm-1": 246, "symmetry": "B1", "area_percent_of_strongest": 6, "kinetic_energy_and_motion": "Li 52%, O 47%"}, {"frequency_cm-1": 259, "symmetry": "A1", "area_percent_of_strongest": 3, "kinetic_energy_and_motion": "O 99%"}, {"frequency_cm-1": 259, "symmetry": "B2", "area_percent_of_strongest": "<1", "kinetic_energy_and_motion": "O 81%; stretches Li–O"}, {"frequency_cm-1": 267, "symmetry": "E", "area_percent_of_strongest": 4, "kinetic_energy_and_motion": "O 88%"}, {"frequency_cm-1": 276, "symmetry": "E", "area_percent_of_strongest": 2, "kinetic_energy_and_motion": "Li 45%, O 36%, Te 19%"}, {"frequency_cm-1": 284, "symmetry": "B2", "area_percent_of_strongest": "<1", "kinetic_energy_and_motion": "Te 59%, O 23%, Li 17%"}, {"frequency_cm-1": 305, "symmetry": "E", "area_percent_of_strongest": "<1", "kinetic_energy_and_motion": "Li 61%, O 32%; stretches Li–O"}, {"frequency_cm-1": 309, "symmetry": "A1", "area_percent_of_strongest": 3, "kinetic_energy_and_motion": "Li 68%, O 18%"}, {"frequency_cm-1": 310, "symmetry": "B2", "area_percent_of_strongest": "<1", "kinetic_energy_and_motion": "Li 64%, O 28%; stretches Li–O"}, {"frequency_cm-1": 331, "symmetry": "B1", "area_percent_of_strongest": "<1", "kinetic_energy_and_motion": "O 87%"}, {"frequency_cm-1": 336, "symmetry": "E", "area_percent_of_strongest": 5, "kinetic_energy_and_motion": "O 86%"}, {"frequency_cm-1": 347, "symmetry": "E", "area_percent_of_strongest": 1, "kinetic_energy_and_motion": "O 48%, Li 43%"}, {"frequency_cm-1": 364, "symmetry": "B2", "area_percent_of_strongest": 2, "kinetic_energy_and_motion": "Li 78%; stretches Li–O"}, {"frequency_cm-1": 369, "symmetry": "A1", "area_percent_of_strongest": 5, "kinetic_energy_and_motion": "O 83%"}, {"frequency_cm-1": 371, "symmetry": "B1", "area_percent_of_strongest": "<1", "kinetic_energy_and_motion": "Li 87%; stretches Li–O"}, {"frequency_cm-1": 397, "symmetry": "E", "area_percent_of_strongest": "<1", "kinetic_energy_and_motion": "Li 65%, O 33%; stretches Li–O"}, {"frequency_cm-1": 412, "symmetry": "A1", "area_percent_of_strongest": 2, "kinetic_energy_and_motion": "Li 89%; stretches Li–O"}, {"frequency_cm-1": 420, "symmetry": "E", "area_percent_of_strongest": "<1", "kinetic_energy_and_motion": "Li 76%, O 19%; stretches Li–O"}, {"frequency_cm-1": 445, "symmetry": "B1", "area_percent_of_strongest": "<1", "kinetic_energy_and_motion": "Li 78%, O 22%; stretches Li–O"}, {"frequency_cm-1": 454, "symmetry": "B2", "area_percent_of_strongest": "<1", "kinetic_energy_and_motion": "O 74%, Li 19%; stretches Li–O"}, {"frequency_cm-1": 454, "symmetry": "E", "area_percent_of_strongest": "<1", "kinetic_energy_and_motion": "O 59%, Li 39%; stretches Li–O"}, {"frequency_cm-1": 483, "symmetry": "B1", "area_percent_of_strongest": 2, "kinetic_energy_and_motion": "O 87%; stretches Li–O"}, {"frequency_cm-1": 490, "symmetry": "A1", "area_percent_of_strongest": 3, "kinetic_energy_and_motion": "O 83%, Li 17%; stretches Li–O"}, {"frequency_cm-1": 494, "symmetry": "E", "area_percent_of_strongest": "<1", "kinetic_energy_and_motion": "O 55%, Li 43%; stretches Li–O"}, {"frequency_cm-1": 520, "symmetry": "E", "area_percent_of_strongest": "<1", "kinetic_energy_and_motion": "O 69%, Li 25%; stretches Li–O and Te–O"}, {"frequency_cm-1": 521, "symmetry": "B2", "area_percent_of_strongest": "<1", "kinetic_energy_and_motion": "O 84%, Li 15%; stretches Te–O"}, {"frequency_cm-1": 524, "symmetry": "E", "area_percent_of_strongest": "<1", "kinetic_energy_and_motion": "O 65%, Li 31%"}, {"frequency_cm-1": 545, "symmetry": "A1", "area_percent_of_strongest": 2, "kinetic_energy_and_motion": "O 91%; stretches Te–O"}, {"frequency_cm-1": 558, "symmetry": "B1", "area_percent_of_strongest": 1, "kinetic_energy_and_motion": "O 75%; stretches Te–O"}, {"frequency_cm-1": 564, "symmetry": "E", "area_percent_of_strongest": "<1", "kinetic_energy_and_motion": "O 62%, Li 32%; stretches Te–O and Li–O"}, {"frequency_cm-1": 566, "symmetry": "B2", "area_percent_of_strongest": "<1", "kinetic_energy_and_motion": "Li 71%, O 20%; stretches Li–O"}, {"frequency_cm-1": 611, "symmetry": "B1", "area_percent_of_strongest": "<1", "kinetic_energy_and_motion": "O 92%; stretches Te–O"}, {"frequency_cm-1": 637, "symmetry": "E", "area_percent_of_strongest": "<1", "kinetic_energy_and_motion": "O 90%; stretches Te–O"}, {"frequency_cm-1": 645, "symmetry": "A1", "area_percent_of_strongest": 63, "kinetic_energy_and_motion": "O 99%; stretches Te–O"}, {"frequency_cm-1": 661, "symmetry": "B2", "area_percent_of_strongest": 2, "kinetic_energy_and_motion": "O 97%; stretches Te–O"}, {"frequency_cm-1": 666, "symmetry": "E", "area_percent_of_strongest": 2, "kinetic_energy_and_motion": "O 89%; stretches Te–O"}, {"frequency_cm-1": 749, "symmetry": "B1", "area_percent_of_strongest": "<1", "kinetic_energy_and_motion": "O 95%; stretches Te–O"}, {"frequency_cm-1": 752, "symmetry": "E", "area_percent_of_strongest": "<1", "kinetic_energy_and_motion": "O 89%; stretches Te–O"}, {"frequency_cm-1": 754, "symmetry": "B2", "area_percent_of_strongest": 7, "kinetic_energy_and_motion": "O 88%; stretches Te–O"}, {"frequency_cm-1": 772, "symmetry": "E", "area_percent_of_strongest": "<1", "kinetic_energy_and_motion": "O 91%; stretches Te–O"}, {"frequency_cm-1": 787, "symmetry": "A1", "area_percent_of_strongest": 100, "kinetic_energy_and_motion": "O 91%; stretches Te–O"}], "optical_modes_by_where_symmetry_allows_them": {"Raman": "9A1 + 10B1 + 11B2", "infrared": "11A2", "Raman and infrared": "20E"}, "mean_electronic_permittivity": 3.16}, "structure": {"cell": {"a": 6.036, "c": 8.305}, "sites": [["Li", "4a", 0, 0.2076, 0], ["Li", "4c", 0.2455, 0.2455, 0.375], ["Te", "4b", 0.5, 0.2299, 0], ["O", "8d", 0.0309, 0.2683, 0.7446], ["O", "8d", 0.2751, 0.4808, 0.9841]], "relaxed_in": "r²SCAN", "starting_structure": "a calculated one from the Materials Project"}, "ground_state": {"method": "r²SCAN", "program": "dft", "energy_above_hull_meV_per_atom": 0, "magnetic_order": "none"}, "notes_on_the_results": {"notes": ["In the vibration at 787 cm⁻¹, with the largest move of an atom taken as 0.1 Å, the first-order changes of length include 0.00 to +0.11 Å for Te–O (1.84 to 2.04 Å long, and changing most at 1.84) and −0.06 to −0.01 Å for Li–O (1.94 to 2.16 Å long, and changing most at 1.95).", "For the three strongest lines, the sites with at least 15% of the kinetic energy are: O1 (91%) in the A1 line at 787 cm⁻¹; O2 (96%) in the A1 line at 645 cm⁻¹; Te (66%) in the A1 line at 165 cm⁻¹. An element's sites are numbered in the structure's order.", "Polar modes are given at their transverse frequencies, with only the Raman area that is scattered within about 15 cm⁻¹ of those. Their longitudinal and oblique waves scatter at other frequencies, up to 820 cm⁻¹, and are left out of the lines, the total and the shares."]}, "run_times": {"this_property": ["r²SCAN DFPT Γ-point phonons, permittivity and Born charges with their ground state (28 atoms, 36 k-points, further k-points of its own for the field's response): 6 s on one H100 GPU.", "r²SCAN DFPT Raman tensors and χ⁽²⁾ with their ground state (28 atoms, 18 k-points, 48-point k-mesh for the density and further k-points of its own for the field's response): 1.7 min on 16 vCPUs (Intel Xeon).", "Together these used 28 vCPU-minutes and 6 s of an H100."]}}